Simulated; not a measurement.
{"formula": "AlN", "space_group": "F-43m", "property": "point defect", "of": {"defect": "S on N's site"}, "method": {"name": "r²SCAN supercell at one k-point, searched from several starting structures in PBEsol, corrected for its size, and set against HSE06's band edges", "program": "VASP 6.6.1, with our DFT code for the band edges and the permittivity, and pydefect 0.10.1 for the correction", "known_error": "Twenty donors' levels were 0.15 eV from measured ones on average, but the seven deeper than 0.1 eV were 0.4 off and the worst 1.4; formation energies were 0.5 eV off for Schottky and Frenkel pairs, nearly all in halides, and a like calculation of neutral oxygen vacancies was 0.8 eV off."}, "notes": ["Charges from +1 to −1 were calculated, in a supercell of 72 atoms whose images lie 9.8 Å apart. There, at one mean-value k-point, away from Γ, VASP relaxed seven defect structures with PBEsol, and then, with r²SCAN, the best at each charge that the defect held. A relaxation stops, often at its first step in the second functional, once it is predicted to gain under 4 meV more in the first or 8 meV in the second, and that gain is counted. One that runs out of steps may have up to 50 meV left. The size correction (after Kumagai and Oba) uses a static permittivity of 8.0.", "Aligned by the mean electrostatic potential, HSE06's valence-band top lies 0.68 eV below r²SCAN's, and its conduction-band bottom 0.06 eV below r²SCAN's, whose gap is 3.93 eV with the supercell's settings. Unless it is said below, a deep level stays put while those edges move, so its depth changes by that edge's shift.", "The remaining notes are on the crystal's structure and ground state.", "The gap in r²SCAN is typically 20 to 30% too narrow, by our tests."], "caution": "Some of these results are doubtful; see the notes after them.", "structure": {"cell": {"a": 4.37}, "sites": [["Al", "4a", 0, 0, 0], ["N", "4c", 0.25, 0.25, 0.25]], "relaxed_in": "r²SCAN", "starting_structure": "a calculated one from the Materials Cloud three-dimensional crystals database, as copied in the data set Massive Atomic Diversity"}, "values": {"host_band_gap_eV": 4.55, "stable_charges": [1, 0], "transition_levels": [{"charges": "+1/0", "above_valence_band_eV": 4.47, "below_conduction_band_eV": 0.08, "kind": "shallow donor"}], "formation_energy_with_fermi_level_at_valence_band_top_eV": {"+1": -1.78, "0": 2.69}, "formation_energy_with_fermi_level_in_mid_gap_eV": 0.5, "growth_for_these_energies": {"favours_the_defect": "most", "chemical_potentials_from_elements_at_0_K_eV": {"S": -2.07, "N": -3.21}, "in_equilibrium_with": ["elemental Al", "solid Al₂S₃ from the Materials Project"]}}, "ground_state": {"method": "r²SCAN", "program": "our DFT code", "energy_above_hull_meV_per_atom": 24, "magnetic_order": "none"}, "notes_on_the_results": {"notes": ["The level (+1/0) is shallow: no deeper state of its electron was found by a search that began in PBEsol, and a hydrogen-like model with a calculated band mass of 0.37 free-electron masses binds it by roughly 0.079 eV.", "At a charge of +1, it has 4 Al at 2.21 Å, where N had 4 Al at 1.89 Å.", "At a charge of −1 the extra electrons spread widely from each of the search's usual starting structures that settled in PBEsol, whose conduction band lies too low. So three distorted starting structures were relaxed again at a k-point where that band lies 0.98 eV higher. None gave a settled structure with those electrons localised in the gap. A DX centre isn't ruled out.", "With the Fermi level at the valence-band top, the formation energy is 7.82 eV at a charge of −1. By these runs that charge is never stable, and in a larger cell the defect may not keep it.", "N₂ is taken as no richer than at 1000 K and 1 bar, and all else is at 0 K. With the Fermi level less than 1.78 eV above the valence-band top its energy is below zero, so it would form until it had pushed the Fermi level back.", "Only the nearest neighbours are listed, so longer bonds may be left out. HSE06 often makes so wide a gap too narrow, by a few tenths of an eV or, in the widest, by over 2 eV, so levels may lie further from one edge or both than is given, and one just inside the true gap may be missed. The edges' error also passes into the formation energies of charged states, and of those with a shallow or localised carrier.", "The remaining notes are on the crystal's structure and ground state.", "The crystal lies 24 meV per atom above another structure of this formula, a measured one (COD 9008860) in space group P6_3mc."]}, "run_times": {"this_property": ["Our DFT code, r²SCAN single point (2 atoms, 432 k-points): 3 s on 4 vCPUs (Intel Xeon).", "Our DFT code, HSE06 single point with band energies (2 atoms, 6×6×6 k-mesh, bands at 1 k-point): 2 s on 16 vCPUs (Intel Xeon).", "Our DFT code, r²SCAN single point with band energies (2 atoms, 10×10×10 k-mesh, bands at 4 k-points): 6 s on 4 vCPUs (Intel Xeon).", "Our DFT code, r²SCAN DFPT Γ-point phonons, permittivity and Born charges with their ground state (2 atoms, 432 k-points, further k-points of its own for the field's response): 6 s on 4 vCPUs (Intel Xeon).", "pydefect, finite-size charge corrections, 7 runs: 2 to 3 s each on 4 vCPUs, summing to 17 s.", "Its runs, timed or not, include those on the perfect crystal, and any on an element, but not those behind its hull of competing phases."]}}